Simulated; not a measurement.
{"formula": "Rb2KSnBr5", "space_group": "Cmc2_1", "property": "relaxed structure and formation energy", "method": {"name": "r²SCAN+rVV10", "program": "dft"}, "notes": ["A learned potential took the relaxation's first steps, and DFT finished it. No distortion of lower symmetry was looked for, except any that an order of spins or orbitals brings, so the crystal may be unstable against one.", "The values with spin–orbit coupling rest on a further run, with no atom moved. All the others leave it out.", "The hull is built from a list of measured and predicted phases of these elements, in the same method. Most of those were relaxed by a learned potential and then loosely by DFT, which in a few left the potential's cell as it was.", "A label such as Rb1 counts that element's sites, in the structure's order.", "The formation energy is relative to bcc Rb, bcc K, grey Sn and solid Br₂.", "Our list of phases has no other structure of this formula, so none was compared.", "The gap of a halide in r²SCAN+rVV10 is typically 25 to 35% too narrow, by our tests.", "With spin–orbit coupling a gap in r²SCAN+rVV10 is usually too narrow, so it needn't be nearer the real one than the gap without."], "caution": "Some of these results are doubtful; see the notes after them.", "structure": {"cell": {"a": 5.481, "b": 18.569, "c": 12.378}, "sites": [["Rb", "4a", 0, 0.1212, 0], ["Rb", "4a", 0, 0.1208, 0.3794], ["K", "4a", 0, 0.2185, 0.6784], ["Sn", "4a", 0, 0.4498, 0.218], ["Br", "4a", 0, 0.0386, 0.6614], ["Br", "4a", 0, 0.3043, 0.0279], ["Br", "4a", 0, 0.3083, 0.337], ["Br", "4a", 0, 0.3868, 0.6853], ["Br", "4a", 0, 0.5019, 0.9281]], "relaxed_in": "r²SCAN+rVV10", "before_relaxation": {"source": "a calculated one from the Alexandria database", "space_group": "Cmc2_1", "cell": {"a": 4.982, "b": 19.939, "c": 14.491}, "sites": [["Rb", "4a", 0, 0.1098, 0], ["Rb", "4a", 0, 0.1444, 0.3839], ["K", "4a", 0, 0.2159, 0.6655], ["Sn", "4a", 0, 0.4693, 0.232], ["Br", "4a", 0, 0.0511, 0.6262], ["Br", "4a", 0, 0.2797, 0.015], ["Br", "4a", 0, 0.3321, 0.3098], ["Br", "4a", 0, 0.3806, 0.6887], ["Br", "4a", 0, 0.4893, 0.9184]]}}, "values": {"formation_energy_eV_per_atom": -1.575, "energy_above_hull_meV_per_atom": 54, "cohesive_energy_eV_per_atom": 3.07, "band_gap_eV": 2.4, "gap_is_direct": false, "least_direct_gap_eV": 2.5, "density_g_per_cm3": 3.84, "volume_Å3_per_atom": 34.99, "magnetic_order": "none", "formation_energy_with_spin_orbit_eV_per_atom": -1.569, "band_gap_with_spin_orbit_eV": 2.2, "least_direct_gap_with_spin_orbit_eV": 2.3, "dimensions_of_bonding": 3, "is_polar": true, "nearest_neighbours_Å": {"Sn–Br": 2.75, "K–Br": 3.13, "Rb–Br": 3.42}, "neighbours": {"Rb1": "8 Br at 3.42 to 3.65 Å", "Rb2": "9 Br at 3.52 to 4.01 Å", "K": "6 Br at 3.13 to 3.41 Å [KBr₆ octahedron, angles 69 to 110°]", "Sn": "5 Br at 2.75 to 3.06 Å [1 more Br at 3.58 Å]", "Br1": "2 Sn at 2.84 Å (150° apart), 1 K at 3.35 Å and 3 Rb (1 at 3.58, 1 at 3.81 and 1 at 4.01 Å)", "Br2": "2 K at 3.34 Å and 3 Rb (1 at 3.42 and 2 at 3.58 Å)", "Br3": "1 Sn at 3.01 Å, 2 K at 3.41 Å and 3 Rb (1 at 3.52 and 2 at 3.65 Å)", "Br4": "1 Sn at 3.06 Å, 1 K at 3.13 Å and 4 Rb (2 at 3.58 and 2 at 3.65 Å)", "Br5": "1 Sn at 2.75 Å and 4 Rb (2 at 3.61 and 2 at 3.63 Å)"}, "lowest_mixture_of_other_formulas": [{"formula": "Rb3Sn2Br7", "space_group": "P2_1/c", "share_of_atoms": 0.667, "formation_energy_eV_per_atom": -1.453, "structure_is_by_analogy": true}, {"formula": "KBr", "space_group": "Fm-3m", "share_of_atoms": 0.222, "formation_energy_eV_per_atom": -1.979, "structure_is_from": "the Materials Project"}, {"formula": "RbBr", "space_group": "Pm-3m", "share_of_atoms": 0.111, "formation_energy_eV_per_atom": -1.985, "structure_is_from": "the Materials Project"}], "energy_above_that_mixture_meV_per_atom": 54}, "notes_on_the_results": {"notes": ["The crystal's relaxation moved far from the starting structure.", "Through its 5 Br, Sn shares corners with 2 Sn (Sn–Br–Sn 150°). That count leaves out Rb and K.", "The RbBr in the mixture lies 3 meV per atom below its usual form, which is in space group Fm-3m (COD 9009737).", "No moments survive from a start with parallel spins.", "The band gap is indirect, from the zone-boundary point k = (0.5, 0.5, 0) to a point near k = (0.39, 0, 0). At their nearest, the two edges' k-points lie 0.21 Å⁻¹ apart. The least direct gap lies at a point near k = (0.46, 0, 0). Here k is in the reciprocal axes of the conventional cell."], "on_the_method": {"known_error": "On compounds with a large volume per atom in our tests, it missed measured formation enthalpies by 0.06 eV per atom and volumes by 1.7% on average. Its competing phases and elements may have used any of our builds. Put on one zero, their energies agreed within 0.13 meV per atom in nine of ten, but about one magnetic run in fifty ended in another state."}}, "run_times": {"relaxation_and_ground_state": ["The learned potential PET-MAD, first guess at the structure, which DFT may not use (18 atoms): 11 s on 4 vCPUs (AMD EPYC).", "r²SCAN+rVV10 single point, 2 runs (18 atoms): 15 s (12 k-points) and 51 s (20 k-points, spin-polarised) on 4 vCPUs (Intel Xeon).", "r²SCAN+rVV10 single point (18 atoms, 81 k-points): 15 s on 16 vCPUs (Intel Xeon).", "r²SCAN+rVV10 relaxation, 2 runs (18 atoms): 60 s (16 k-points, 11 steps) and 64 s (20 k-points, 13 steps) on 16 vCPUs (Intel Xeon).", "r²SCAN+rVV10 single point with band energies, 3 runs (18 atoms, 20 k-points): from 19 s (bands at 30 k-points) to 28 s (bands at 25 k-points) on 16 vCPUs (Intel Xeon), summing to 67 s.", "r²SCAN+rVV10+SOC single point with band energies, 2 runs (18 atoms, 12 k-points): 51 s (with a search for the band edges over many further k-points) and 62 s (bands at 11 k-points) on 16 vCPUs (Intel Xeon).", "Together these used 90 vCPU-minutes."]}}